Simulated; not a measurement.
{"formula": "ZnRuO4", "space_group": "P2/c", "property": "a calculation that gave no result", "of": {"calculation": "a search for hops corrected in HSE06", "settings": {"ion": "Zn", "by": "vacancy", "directions": 1}}, "method": {"name": "a search for hops corrected in HSE06, for the crystal as relaxed in r²SCAN", "program": "dft"}, "notes": ["The remaining notes are on the crystal's structure and ground state.", "r²SCAN can choose the wrong magnetic order, or give one to a crystal that really has none."], "caution": "The crystal's structure or ground state is in some doubt; see the notes after the results.", "structure": {"cell": {"a": 4.575, "b": 5.546, "c": 5.027, "beta": 92.31}, "sites": [["Zn", "2e", 0, 0.1709, 0.25], ["Ru", "2f", 0.5, 0.6625, 0.25], ["O", "4g", 0.2374, 0.1314, 0.6033], ["O", "4g", 0.2838, 0.3869, 0.0706]], "relaxed_in": "r²SCAN", "starting_structure": "a calculated one from the Open Quantum Materials Database"}, "ground_state": {"method": "r²SCAN", "program": "dft", "energy_above_hull_meV_per_atom": 45, "magnetic_order": "antiferromagnetic"}, "notes_on_the_results": {"notes": ["No barrier is given for Zn by vacancies, since two of the vacancy's supercells ended in different magnetic states, whose atoms' moments, taken in order of size, differ by up to 0.5 μB. The search ran in the learned potential PET-OMat, in a supercell of 96 atoms that repeats every 10.7 Å, with the crystal's lattice held. The vacancy is made by removing Zn²⁺, against a uniform background charge. The lattice is r²SCAN's, and HSE06's own could give another barrier. r²SCAN by the DFT code ran first, and put the saddle that seems to limit the path at 1.31 eV, with no correction for the cell's size. That isn't HSE06's value. Energies are counted from the vacancy's lowest form, and the potential's values, with the same correction for the cell's size, are in brackets. Those values and all of the potential's other figures below come from structures that the potential relaxed and DFT didn't. The hops calculated in HSE06 are one of 3.15 Å in the bc plane, with its saddle at 1.18 eV (1.33); one of 4.57 Å along a, at 1.20 eV (1.48). The potential's own energies, on structures that it relaxed and DFT didn't, give 1.33 eV. Taken as they stand, DFT's give a path along c at 1.18 eV, which includes −0.06 eV for the cell's size, from structures that the potential relaxed and DFT didn't. That figure fails a check, so it may be far off, and doesn't count as a value. In the supercell the potential has 1.39 eV for the saddle that limits its own easiest path, and on the same structures, with no atom moved, a second potential, MACE-MPA-0, has 1.42 eV.", "The remaining notes are on the crystal's structure and ground state.", "In its magnetic order, a distortion strains the crystal by up to 0.2% and shifts atoms by up to 0.01 Å, which is averaged out in the structure that is given.", "Without a U, the gap in r²SCAN of a compound with moments on an open d shell can be several times too narrow.", "The ground state leaves out spin–orbit coupling, which is strong on Ru, and can change or remove the moments, and with them the order and any gap."]}, "run_times": {"this_calculation": ["PBEsol+U single point, 6 runs (24 atoms, 12 k-points, spin-polarised): 9 to 15 s each on 4 vCPUs (AMD EPYC), summing to 71 s.", "PBEsol+U search for the lowest filling of the orbitals (24 atoms, 12 k-points, spin-polarised, light settings): 21 s on 4 vCPUs (AMD EPYC).", "HSE06 single point, 2 runs (24 atoms, 16 k-points, spin-polarised): 32 to 44 s each on 16 vCPUs (AMD EPYC).", "HSE06 single point, 17 runs (95 atoms, 4 k-points, spin-polarised, charged cell): 3.0 to 5.4 min each on 32 vCPUs (AMD EPYC), summing to 64 min.", "r²SCAN single point (24 atoms, 16 k-points, spin-polarised): 14 s on 4 vCPUs (AMD EPYC).", "r²SCAN single point, 10 runs (95 atoms, 4 k-points, spin-polarised, charged cell): 27 to 42 s each on 16 vCPUs (AMD EPYC), summing to 5.5 min.", "The learned potential PET-OMat, relaxations and nudged elastic bands for a vacancy's hops, then single points of the smaller cell in MACE-MPA-0 (95 atoms, at least 7 paths, minima and saddles relaxed again with 287 atoms): 13 min on 16 vCPUs (AMD EPYC).", "The learned potential PET-OMat, finite-difference Hessian to precondition DFT's steps, 3 runs (95 atoms): 55 to 57 s each on 4 vCPUs (Intel Xeon), summing to 2.8 min.", "Together these used 40 vCPU-hours."]}}